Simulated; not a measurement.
{"formula": "YAcPuO6", "space_group": "P-31c", "property": "relaxed structure and formation energy", "method": {"name": "r²SCAN+U (U = 1 eV on Pu)", "program": "dft", "known_error": "On 18 oxides and halides of Np and Pu in our tests, each left out of the fit of its elements' energies, it missed measured formation enthalpies by 0.04 eV per atom on average, but, partly against estimated enthalpies, it put some halides 0.05 to 0.27 too low."}, "notes": ["A learned potential took the relaxation's first steps, and DFT finished it. No distortion of lower symmetry was looked for, except any that an order of spins or orbitals brings, so the crystal may be unstable against one.", "The values with spin–orbit coupling rest on a further run, with no atom moved and the spins started along c. All the others leave it out.", "The hull is built from a list of measured and predicted phases of these elements, in the same method. Most of those were relaxed by a learned potential and then loosely by DFT, which in a few left the potential's cell as it was.", "The energies of the metals with a U, and of O₂, F₂ and Cl₂, each have a shift that is fitted to measured formation enthalpies.", "The density takes Pu's mass number as 244.", "The formation energy is relative to hcp Y (ferromagnetic in r²SCAN, unlike the real metal; the moments lower that metal by about 40 meV per Y atom), fcc Ac, Pu's fitted energy and O₂'s fitted energy.", "Our list of phases has no other structure of this formula, so none was compared.", "The moments on plutonium are the spins alone, without the orbital moment, which opposes the spin and is usually as large or larger. The real moments on plutonium, and their order, may be quite different, or they may vanish.", "Actinium and plutonium have no stable isotopes, so this crystal is radioactive.", "The formation energy isn't corrected for spin–orbit coupling.", "In our tests on NpO₂ and PuO₂, the gap in r²SCAN+U was 0.9 to 1.4 eV too narrow (against the measured gaps in McCleskey et al., J. Appl. Phys. 113, 013515, 2013).", "With spin–orbit coupling a gap in r²SCAN+U is usually too narrow, so it needn't be nearer the real one than the gap without.", "r²SCAN+U can choose the wrong magnetic order, or give one to a crystal that really has none."], "caution": "Some of these results are doubtful; see the notes after them.", "values": {"formation_energy_eV_per_atom": -3.312, "energy_above_hull_meV_per_atom": 105, "band_gap_eV": 1.31, "gap_is_direct": true, "least_direct_gap_eV": 1.31, "density_g_per_cm3": 7.29, "volume_Å3_per_atom": 16.6, "magnetic_order": "ferromagnetic", "kind_of_order_is_decided_in_this_method": false, "net_moment_μB_per_formula_unit": 2.0, "band_gap_with_spin_orbit_eV": 1.01, "dimensions_of_bonding": 3, "is_polar": false, "nearest_neighbours_Å": {"Pu–O": 2.07, "Y–O": 2.26, "Ac–O": 2.56}, "neighbours": {"Y": "6 O at 2.26 Å [YO₆ octahedron, angles 75 to 98°]", "Ac": "6 O at 2.56 Å [AcO₆ octahedron]", "Pu": "6 O at 2.07 Å [PuO₆ octahedron, angles 83 to 93°]", "O": "1 Pu at 2.07 Å, 1 Y at 2.26 Å and 1 Ac at 2.56 Å"}, "shortest_distances_of_other_pairs_Å": {"Y–Pu": 3.34}, "lowest_mixture_of_other_formulas": [{"formula": "YPuO4", "space_group": "R-3m", "share_of_atoms": 0.667, "formation_energy_eV_per_atom": -3.532, "structure_is_from": "OQMD"}, {"formula": "Ac2O2(O2)", "space_group": "C2/m", "share_of_atoms": 0.333, "formation_energy_eV_per_atom": -3.186, "structure_is_by_analogy": true}], "energy_above_that_mixture_meV_per_atom": 105}, "structure": {"cell": {"a": 5.788, "c": 10.296}, "sites": [["Y", "2c", "1/3", "2/3", 0.25], ["Ac", "2b", 0, 0, 0], ["Pu", "2d", "2/3", "1/3", 0.25], ["O", "12i", 0.0251, 0.3752, 0.641]], "relaxed_in": "r²SCAN+U (U = 1 eV on Pu)", "before_relaxation": {"source": "a calculated one from the Alexandria database", "space_group": "P-31c", "cell": {"a": 5.824, "c": 10.33}, "sites": [["Y", "2c", "1/3", "2/3", 0.25], ["Ac", "2b", 0, 0, 0], ["Pu", "2d", "2/3", "1/3", 0.25], ["O", "12i", 0.0258, 0.3729, 0.6415]]}}, "notes_on_the_results": {"notes": ["Through its 6 O, Y shares edges with 3 Pu, and corners with 6 Ac. Through its 6 O, Ac shares corners with 6 Y and 6 Pu. Through its 6 O, Pu shares edges with 3 Y, and corners with 6 Ac.", "The magnetic order is undecided, since the lowest states are too close to rank with confidence.", "Occupations of the f shells' natural orbitals, out of 1 for each spin, with U = 1 eV on Pu: Pu, majority 0.99 × 2, 0.47 × 2, 0.35, 0.18 × 2 and minority 0.29, 0.25 × 2, 0.14 × 2, 0.09, 0.01. These 5f orbitals are found without spin–orbit coupling, which would mix them, so the real states are combinations of them.", "The electrons with a U may settle in several states, and this is the lowest that a search found in this cell.", "The band gap is direct, at M. Both edges of the gap belong to the majority spin. The conduction bands are as low at Γ, to within 0.01 eV."]}, "run_times": {"relaxation_and_ground_state": ["The learned potential PET-OMat, first guess at the structure, which DFT may not use (18 atoms): 13 s on 4 vCPUs (Intel Xeon).", "r²SCAN+U single point, 6 runs (18 atoms): from 14 s (32 k-points, light settings) to 1.9 min (48 k-points, spin-polarised) on 4 vCPUs, summing to 5.2 min.", "r²SCAN+U single point, 7 runs (spin-polarised): from 17 s (36 atoms, 16 k-points, light settings) to 75 s (36 atoms, 98 k-points) on 16 vCPUs (Intel Xeon), summing to 5.1 min.", "r²SCAN+U search for the lowest filling of the orbitals, 2 runs (18 atoms, 12 k-points, spin-polarised, light settings): 30 s to 2.3 min each on 4 vCPUs.", "r²SCAN+U relaxation (18 atoms, 48 k-points, spin-polarised, 5 steps): 51 s on 16 vCPUs (Intel Xeon).", "r²SCAN+U single point with band energies, 3 runs (18 atoms, 196 k-points, spin-polarised): from 34 s (bands at 24 k-points) to 50 s (bands at 39 k-points) on 16 vCPUs (Intel Xeon), summing to 2.1 min.", "r²SCAN+U single point with band energies (18 atoms, 32 k-points, bands at 10 k-points, spin-polarised): 80 s on 4 vCPUs (Intel Xeon).", "r²SCAN+U+SOC single point with band energies, 2 runs (18 atoms, 32 k-points): 2.5 min (bands at 10 k-points) and 4.8 min (with a search for the band edges over many further k-points) on 16 vCPUs (Intel Xeon).", "Together these used 4.7 vCPU-hours."]}}